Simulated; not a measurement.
{"formula": "La6AsP5", "space_group": "C2/m", "property": "band gap", "method": {"name": "HSE06, without phonons or spin–orbit coupling, but for the values that name the coupling", "program": "dft", "known_error": "In our tests on 27 semiconductors to which it gave under 1 eV, HSE06 missed the measured gap by 0.2 eV on average."}, "notes": ["The change that spin–orbit coupling makes to the gap is from HSE06 made self-consistent with it.", "In our tests on 16 gaps under 4 eV, HSE06 with the coupling was 0.2 eV narrower than measured on average, and it can be 1 eV narrower in an ionic crystal.", "Coordinates of k are in the reciprocal axes of the conventional cell."], "caution": "Some of these results are doubtful; see the notes after them.", "structure": {"cell": {"a": 7.436, "b": 12.878, "c": 7.436, "beta": 109.47}, "sites": [["La", "4i", 0.2527, 0, 0.748], ["La", "8j", 0.2478, 0.3317, 0.7484], ["As", "2a", 0, 0, 0], ["P", "2d", 0, 0.5, 0.5], ["P", "4g", 0, 0.3333, 0], ["P", "4h", 0, 0.1662, 0.5]], "relaxed_in": "r²SCAN+rVV10", "starting_structure": "a calculated one from the Alexandria database"}, "values": {"band_gap_eV": 0.09, "gap_type": "indirect", "valence_top_at": "Γ", "conduction_bottom_at": "zone-boundary point k = (0.5, 0.5, −0.5)", "least_direct_gap_eV": 0.48, "least_direct_gap_at": "zone-boundary point k = (0.5, 0.5, −0.5)", "band_gap_with_spin_orbit_eV": 0.0}, "ground_state": {"method": "r²SCAN+rVV10", "program": "dft", "energy_above_hull_meV_per_atom": 2, "band_gap_eV": 0.0, "magnetic_order": "none"}, "notes_on_the_results": {"notes": ["With the coupling, the bands touch or nearly do, so any gap is under 0.05 eV.", "The real crystal may still have a narrow gap.", "The remaining notes are on the crystal's structure and ground state.", "The ground state's bands, in r²SCAN+rVV10, touch or overlap only slightly, and that functional can close a real gap."]}, "run_times": {"this_property": ["HSE06 single point with band energies, 6 runs (12 atoms): from 19 s (18 k-points, bands at 4 k-points) to 40 s (60 k-points, bands at 4 k-points) on 16 vCPUs (AMD EPYC), summing to 2.9 min.", "r²SCAN+SOC single point with band energies (12 atoms, 84 k-points, with a search for the band edges over many further k-points): 35 s on 16 vCPUs (AMD EPYC).", "HSE06+SOC single point with band energies (12 atoms, 3×3×3 k-mesh, bands at 1 k-point): 84 s on 32 vCPUs (AMD EPYC).", "r²SCAN single point, 2 runs (12 atoms): 9 s (3×3×3 k-mesh) and 19 s (5×5×5 k-mesh) on 4 vCPUs (AMD EPYC).", "r²SCAN single point with band energies, 3 runs (12 atoms, 84 k-points): from 12 s (bands at 47 k-points) to 17 s (bands at 137 k-points) on 16 vCPUs (AMD EPYC), summing to 42 s.", "r²SCAN single point with band energies (12 atoms, 84 k-points, bands at 17 k-points): 21 s on 4 vCPUs (AMD EPYC).", "Together these used 1.9 vCPU-hours."]}}